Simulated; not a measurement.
{"formula": "Cs2PtVS4", "space_group": "Fddd", "property": "magnetic ground state among collinear orders", "method": {"name": "r²SCAN+rVV10", "program": "dft", "known_error": "On insulators without a U in our tests, it told rightly whether a magnet has a net moment or is an antiferromagnet in 124 of 135, missed measured ordered moments by 0.4 μB on average, and gave an order to 9 of 22 that really have none. Its competing phases and elements may have used any of our builds. Put on one zero, their energies agreed within 0.13 meV per atom in nine of ten, but about one magnetic run in fifty ended in another state."}, "notes": ["The moments are spins alone, and a site's is that within a sphere whose radius is about 0.4 of its atom's shortest bond.", "The values with spin–orbit coupling rest on a further run, with no atom moved and the spins started along c. All the others leave it out."], "caution": "Some of these results are doubtful; see the notes after them.", "structure": {"origin_choice": 2, "cell": {"a": 5.573, "b": 14.037, "c": 23.251}, "sites": [["Cs", "16g", 0.125, 0.125, 0.3007], ["Pt", "8a", 0.125, 0.125, 0.125], ["V", "8b", 0.125, 0.125, 0.625], ["S", "32h", 0.1003, 0.2796, 0.8235]], "relaxed_in": "r²SCAN+rVV10", "starting_structure": "a calculated one from the Alexandria database"}, "values": {"magnetic_order": "antiferromagnetic", "kind_of_order_is_decided_in_this_method": true, "net_moment_μB_per_formula_unit": 0.0, "site_moments_μB": {"Pt": [0.3, -0.3], "V": [0.03, -0.03], "S": [0.06, -0.06]}, "with_spin_orbit": {"sizes_of_spin_moments_μB": {"Pt": 0.28}}, "without_it_on_the_same_k_points": {"sizes_of_spin_moments_μB": {"Pt": 0.3}}, "list_of_orders": [{"order": "the ground state's order (spins opposed in none of the Pt–Pt pairs at 5.59 Å and all at 6.95 Å)", "energy_meV_per_magnetic_atom": -21}, {"order": "spins opposed in all of the Pt–Pt pairs at 5.59 Å and 1/4 at 6.95 Å", "energy_meV_per_magnetic_atom": -20}, {"order": "spins opposed in all of the Pt–Pt pairs at 5.59 Å and 3/4 at 6.95 Å", "energy_meV_per_magnetic_atom": -12.0}, {"order": "spins opposed in none of the Pt–Pt pairs at 5.59 Å and half at 6.95 Å", "energy_meV_per_magnetic_atom": -10.1}, {"order": "parallel spins", "energy_meV_per_magnetic_atom": 0}]}, "ground_state": {"method": "r²SCAN+rVV10", "program": "dft", "energy_above_hull_meV_per_atom": 101}, "notes_on_the_results": {"notes": ["By their coarse meshes of k-points, the list's energies can be several meV off.", "Spins are parallel out to 5.57 Å, and opposed in all of the Pt–Pt pairs at 6.93 Å and in none at 7.55 Å. The spins form alternating (001) layers, 5.8 Å apart.", "This is the lowest state found from six collinear starts. The list's distances and energies, per Pt, are from rougher runs with fewer k-points, on the structure relaxed from parallel spins. With the two compared states relaxed and with the full k-points, this state lies 23 meV per Pt below parallel spins. The list leaves out the state without moments, which lies at +14.6.", "In r²SCAN+rVV10, a gap as narrow as this crystal's is often half the real one, or less."]}}